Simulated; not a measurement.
{"formula": "Zn2Mn3O8", "space_group": "P6_3mc", "property": "electronic permittivity and Born charges", "method": {"name": "HSE06 perturbation theory, with the ions held, on the structure from r²SCAN+U (U = 1.7 eV on Mn), in its magnetic order", "program": "dft", "known_error": "In our tests of HSE06 on 15 magnetic insulators, beside four in which it gave no value or didn't finish, the electronic permittivity was typically 6% from the measured one, and no crystal's mean error was much over 10%, except in two compounds of Eu, whose values were 20 and 51% too high."}, "notes": ["The indices and the reflectance, at normal incidence, hold well below the gap and above the vibrations, and the polarisability is by Clausius and Mossotti's relation. A single permittivity is a mean over directions, and the single index and the reflectance follow from the mean electronic permittivity. The principal indices are listed lowest first, and the birefringence is their spread.", "Tensors have x along a and y in the plane of a and b, and a Born tensor is that of the atom at its site's listed position, with a row for each direction of the field. An element's sites are numbered in the structure's order.", "The structure's stability wasn't tested in HSE06.", "The remaining notes are on the crystal's structure and ground state.", "In our tests on oxides, the gap in r²SCAN with a U missed measured ones by 0.5 eV on average, and was about as often too wide as too narrow.", "r²SCAN+U can choose the wrong magnetic order, or give one to a crystal that really has none."], "caution": "The crystal's structure or ground state is in some doubt; see the notes after the results.", "structure": {"cell": {"a": 5.756, "c": 9.234}, "sites": [["Zn", "2b", "1/3", "2/3", 0], ["Zn", "2b", "1/3", "2/3", 0.3861], ["Mn", "6c", 0.1636, 0.8364, 0.6742], ["O", "2a", 0, 0, 0.0688], ["O", "2b", "1/3", "2/3", 0.7821], ["O", "6c", 0.158, 0.842, 0.2768], ["O", "6c", 0.482, 0.518, 0.5561]], "relaxed_in": "r²SCAN+U (U = 1.7 eV on Mn)", "starting_structure": "a calculated one from the Materials Project"}, "values": {"electronic_permittivity": 5.74, "refractive_index": 2.4, "principal_refractive_indices": [2.049, 2.552, 2.552], "birefringence": 0.503, "reflectance_below_the_gap": 0.169, "electronic_polarisability_Å3_per_formula_unit": 19.4, "electronic_permittivity_tensor": [[6.51, 0, 0], [0, 6.51, 0], [0, 0, 4.2]], "born_charges_e": [{"site": "Zn1", "mean": 2.31, "tensor": [[2.22, 0, 0], [0, 2.22, 0], [0, 0, 2.5]]}, {"site": "Zn2", "mean": 2.68, "tensor": [[2.31, 0, 0], [0, 2.31, 0], [0, 0, 3.44]]}, {"site": "Mn", "mean": 4.18, "tensor": [[5.77, -0.83, -1.14], [-0.83, 4.82, 0.66], [-0.55, 0.32, 1.96]]}, {"site": "O1", "mean": -1.86, "tensor": [[-2.44, 0, 0], [0, -2.44, 0], [0, 0, -0.69]]}, {"site": "O2", "mean": -2.42, "tensor": [[-2.75, 0, 0], [0, -2.75, 0], [0, 0, -1.78]]}, {"site": "O3", "mean": -2.12, "tensor": [[-2.09, -0.72, -0.65], [-0.72, -2.92, 0.37], [-0.55, 0.31, -1.36]]}, {"site": "O4", "mean": -2.3, "tensor": [[-2.17, -0.69, 0.37], [-0.69, -2.97, -0.22], [0.35, -0.2, -1.76]]}]}, "ground_state": {"method": "r²SCAN+U", "program": "dft", "energy_above_hull_meV_per_atom": 14, "magnetic_order": "ferromagnetic"}, "notes_on_the_results": {"notes": ["The remaining notes are on the crystal's structure and ground state.", "The crystal lies 14 meV per atom above another structure of this formula, one built by analogy with a form of Co₂Mn₃O₈, in space group Pmn2_1."]}, "run_times": {"this_property": ["HSE06 single point (26 atoms, 18 k-points, spin-polarised): 24 s on 16 vCPUs (AMD EPYC).", "HSE06 DFPT permittivity and Born charges with their ground state (26 atoms, 18 k-points, further k-points of its own for the field's response, spin-polarised): 6.3 min on 32 vCPUs (Intel Xeon).", "Together these used 3.5 vCPU-hours."]}}